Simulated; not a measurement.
{"formula": "BaPdAuSb2", "space_group": "P2_1/m", "property": "Mössbauer parameters", "of": {"nucleus": "121Sb"}, "method": {"name": "r²SCAN+rVV10", "program": "dft", "known_error": "In our tests its isomer shifts missed 16 measured ones by 0.5 mm/s on average, and its quadrupole couplings missed 83 measured ones of various elements, three of them Sb's, by 10% in the median."}, "notes": ["The parameters are for atoms at rest. Velocities are for the γ ray of 37.13 keV. The coupling is eQVzz, for the ground level's tabulated quadrupole moment Q of −543 mb (Stone, IAEA, INDC(NDS)-0833, 2021). A site's number counts its element's sites in the structure's order.", "The isomer shift is against InSb, from the density at the nucleus by a straight line that is fitted to the measured shifts of 16 sites. In our tests that line put InSb itself at +0.47 mm/s, and not at zero. How well it ranks similar crystals hasn't been tested.", "Spin–orbit coupling is left out, which can move the gradients at and beside Au and Sb. In our tests it moved some heavy elements' by next to nothing, and Bi's in Bi₂Se₃ by over half."], "caution": "Some of these results are doubtful; see the notes after them.", "structure": {"cell": {"a": 4.83, "b": 4.801, "c": 10.79, "beta": 90.79}, "sites": [["Ba", "2e", 0.2444, 0.25, 0.247], ["Pd", "2e", 0.2514, 0.25, 0.6163], ["Au", "2e", 0.7832, 0.25, 0.0002], ["Sb", "2e", 0.2772, 0.25, 0.864], ["Sb", "2e", 0.7484, 0.25, 0.5004]], "relaxed_in": "r²SCAN+rVV10", "starting_structure": "a calculated one, made by putting other elements into a structure from the Materials Project or the Crystallography Open Database and relaxing it with the learned potential PET-OMat"}, "values": {"sites": {"Sb1": {"isomer_shift_mm_per_s": 0.4, "quadrupole_coupling_mm_per_s": 1.1, "Vzz_1e21_V_per_m2": -2.51, "asymmetry": 0.44, "Vzz_axis": "at 25° to its shortest bond (to Pd)"}, "Sb2": {"isomer_shift_mm_per_s": -0.63, "quadrupole_coupling_mm_per_s": 9.57, "Vzz_1e21_V_per_m2": -21.8, "asymmetry": 0.05, "Vzz_axis": "along c"}}, "mean_isomer_shift_mm_per_s": -0.12}, "ground_state": {"method": "r²SCAN+rVV10", "program": "dft", "energy_above_hull_meV_per_atom": 15, "magnetic_order": "none"}, "notes_on_the_results": {"notes": ["At Sb1, a coarser mesh of k-points changes the quadrupole coupling by 0.08 mm/s.", "By Löwdin's projections, Sb1's valence shell holds 1.62 s and 3.66 p electrons, of which the p orbital along the axis of Vzz holds 1.23 electrons, and the two across it 1.22 each on average; Sb2's valence shell holds 1.63 s and 3.36 p electrons, of which the p orbital along the axis of Vzz holds 1.27 electrons, and the two across it 1.05 each on average. These counts move charge from anions to cations, so they compare only between sites with like neighbours, and to about 0.03 electron. In our tests such counts followed large changes of a gradient, but not always those of about 10%. In a few test crystals an s electron was worth about −19 mm/s of shift, and a p electron +1."]}, "run_times": {"this_property": ["r²SCAN+rVV10 single point with electric field gradients, 2 runs (10 atoms): 24 s (770 k-points) and 45 s (1,584 k-points) on 16 vCPUs (AMD EPYC).", "r²SCAN+rVV10 single point (10 atoms, 360 k-points): 22 s on 16 vCPUs (AMD EPYC).", "Together these used 24 vCPU-minutes."]}}